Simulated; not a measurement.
{"formula": "Ba3SnTeS4", "space_group": "Cmcm", "property": "point defect", "of": {"defect": "Te vacancy"}, "method": {"name": "HSE06 supercell at one k-point, with the atoms held where r²SCAN+rVV10 left them after a search in PBEsol, and corrected for its size", "program": "VASP 6.6.1, with our DFT code for the band gap and the permittivities, and pydefect 0.10.1 for the correction", "known_error": "Seven anion vacancies' levels were 0.5 eV from measured ones on average."}, "notes": ["Charges from +2 to 0 were calculated, in a supercell of 54 atoms whose images lie 9.8 Å apart. There, at one mean-value k-point, away from Γ, VASP relaxed seven defect structures with PBEsol, and then, with r²SCAN+rVV10, the best at each charge that the defect held. A relaxation stops, often at its first step in the second functional, once it is predicted to gain under 4 meV more in the first or 8 meV in the second, and that gain is counted. One that runs out of steps may have up to 50 meV left. The size correction (after Kumagai and Oba) uses a static permittivity of 13 to 27 by axis.", "The remaining notes are on the crystal's structure and ground state.", "The gap in r²SCAN+rVV10 is typically 20 to 30% too narrow, by our tests.", "With spin–orbit coupling a gap in r²SCAN+rVV10 is usually too narrow, so it needn't be nearer the real one than the gap without."], "caution": "Some of these results are doubtful; see the notes after them.", "structure": {"cell": {"a": 6.968, "b": 16.442, "c": 9.795}, "sites": [["Ba", "4c", 0, 0.0498, 0.25], ["Ba", "8f", 0, 0.3456, 0.0164], ["Sn", "4c", 0, 0.8162, 0.25], ["Te", "4c", 0, 0.504, 0.25], ["S", "8f", 0, 0.1068, 0.5475], ["S", "8g", 0.2264, 0.2313, 0.25]], "relaxed_in": "r²SCAN+rVV10", "starting_structure": "a calculated one from the Open Quantum Materials Database"}, "values": {"host_band_gap_eV": 2.76, "stable_charges": [2, 0], "further_charges_may_be_stable": true, "transition_levels": [{"charges": "+2/0", "above_valence_band_eV": 0.91, "below_conduction_band_eV": 1.85}]}, "ground_state": {"method": "r²SCAN+rVV10", "program": "our DFT code", "energy_above_hull_meV_per_atom": 10, "magnetic_order": "none"}, "notes_on_the_results": {"notes": ["VASP then ran HSE06 on three of the defect's structures and on the perfect cell, with the atoms held. Those are the states that were stable in r²SCAN or might become so, and the hybrid hasn't tested any other charge. The valence-band top is the perfect cell's highest level, moved by r²SCAN's step from its k-point to the true top, and the gap of 2.8 eV is HSE06's by our DFT code. These values leave out spin–orbit coupling, which narrows the ground state's gap by 0.13 eV.", "As the Fermi level rises through the gap, the defect's charge goes from +2 to 0. (+2/0) lies 0.91 eV above the valence-band top and 1.85 eV below the conduction-band bottom. It takes more than one electron at once (negative U), and there the charge +1 lies 1.22 eV higher. No negative state was found to be stable in the gap.", "Counting from the valence-band top, the study from r²SCAN+rVV10's energies, in the same gap, has (+2/0) at 0.72 eV.", "At a charge of +2, its 6 nearest Ba (at first 3.47 to 3.60 Å away) move about 0.2 Å outwards, and its 2 nearest S (at first 4.19 Å away) move about 0.2 Å inwards. At a charge of 0, one S atom nearby moves 4.1 Å, into the empty site, and then has 6 Ba at 3.28 to 3.68 Å and 1 S at 3.98 Å.", "At a charge of +2 at least one starting structure didn't settle, or rearranged the whole cell, and is left out. No run was made at a negative charge, since the search stops where PBEsol shows no level of the defect's own for more electrons, so such a state isn't ruled out. Not every starting structure settled in the search for a distortion that traps an electron at a charge of +2, so a lower state at a charge of +1 may have been missed.", "At a charge of 0 it has in effect become S on Te's site beside a vacancy of S. No barrier to that change was calculated, so a plain vacancy may persist, with other levels. Only the nearest neighbours are listed, so longer bonds may be left out.", "HSE06 often makes so wide a gap too narrow, by a few tenths of an eV or, in the widest, by over 2 eV, so levels may lie further from one edge or both than is given, and one just inside the true gap may be missed."]}, "run_times": {"this_property": ["Our DFT code, r²SCAN single point, 2 runs (18 atoms): 21 s (72 k-points) and 22 s (24 k-points) on 4 vCPUs (AMD EPYC).", "Our DFT code, r²SCAN single point with band energies (18 atoms, 24 k-points, bands at 49 k-points): 18 s on 16 vCPUs (AMD EPYC).", "Our DFT code, r²SCAN single point with band energies (18 atoms, 24 k-points, bands at 8 k-points): 21 s on 4 vCPUs (AMD EPYC).", "Our DFT code, HSE06 single point (18 atoms, 32 k-points): 1.9 min on 32 vCPUs (Intel Xeon).", "Our DFT code, r²SCAN single point with band energies (18 atoms, 45 k-points, bands at 4 k-points): 22 s on 4 vCPUs (Intel Xeon).", "Our DFT code, r²SCAN DFPT Γ-point phonons, permittivity and Born charges with their ground state (18 atoms, 36 k-points, further k-points of its own for the field's response): 56 s on 16 vCPUs (AMD EPYC).", "Our DFT code, r²SCAN DFPT Γ-point phonons with their ground state (18 atoms, 120 k-points): 73 s on 16 vCPUs (AMD EPYC).", "pydefect, finite-size charge corrections, 16 runs: 2 to 10 s each on 4 vCPUs (AMD EPYC), summing to 50 s.", "Its runs, timed or not, include those on the perfect crystal, and the semilocal search for the defect's structures."]}}